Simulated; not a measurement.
{"formula": "MnPd3Al4", "space_group": "P4/mmm", "property": "electric field gradients and quadrupole couplings", "method": {"name": "r²SCAN", "program": "our DFT code", "known_error": "In our tests on 74 crystals, none a known magnet or with a U, 83 quadrupole couplings lay typically 10% from the measured ones, but small ones can be far off, and in four salts with nearly degenerate d orbitals Fe's Mössbauer splittings were mostly 1.6 to 3 times too large."}, "notes": ["The gradients are for atoms at rest. Vzz is the tensor's principal value of largest size. A coupling is the size of eQVzz/h, for the isotope's tabulated quadrupole moment Q (Stone, IAEA, INDC(NDS)-0833, 2021). A site's number counts its element's sites in the structure's order.", "The gradients are those of the magnetic state, whose order, uneven filling of the orbitals or slight distortion can give a site a gradient or an asymmetry that the structure's symmetry forbids. Where it makes a site's atoms differ, the largest is given. An NQR line leaves out the hyperfine field of that order, which would split it.", "The remaining notes are on the crystal's structure and ground state.", "r²SCAN can give a metal moments that are too large, or that the real one lacks, and can choose the wrong order."], "caution": "Some of these results are doubtful; see the notes after them.", "values": {"sites": {"Mn": {"Vzz_1e21_V_per_m2": 2.63, "asymmetry": 0.0, "isotope": "55Mn", "quadrupole_coupling_size_MHz": 21.0, "highest_NQR_line_MHz": 6.29}, "Pd1": {"Vzz_1e21_V_per_m2": 2.26, "asymmetry": 0.0, "isotope": "105Pd", "quadrupole_coupling_size_MHz": 36.0, "highest_NQR_line_MHz": 10.8}, "Pd2": {"Vzz_1e21_V_per_m2": 1.32, "asymmetry": 0.0, "isotope": "105Pd", "quadrupole_coupling_size_MHz": 21.0, "highest_NQR_line_MHz": 6.31}, "Al1": {"Vzz_1e21_V_per_m2": -0.03}, "Al2": {"Vzz_1e21_V_per_m2": -0.03}}}, "structure": {"cell": {"a": 2.99, "c": 12.682}, "sites": [["Mn", "1a", 0, 0, 0], ["Pd", "1b", 0, 0, 0.5], ["Pd", "2g", 0, 0, 0.2519], ["Al", "2h", 0.5, 0.5, 0.127], ["Al", "2h", 0.5, 0.5, 0.3764]], "relaxed_in": "r²SCAN", "starting_structure": "a calculated one from the Alexandria database"}, "ground_state": {"method": "r²SCAN", "program": "our DFT code", "energy_above_hull_meV_per_atom": 41, "magnetic_order": "antiferromagnetic"}, "notes_on_the_results": {"notes": ["At Al1, a coarser mesh of k-points changes the gradient by 16%.", "At Al2, a coarser mesh of k-points changes the gradient by 32%.", "By Löwdin's projections, Al1's p orbital along the axis of Vzz holds 0.82 electrons, and the two across it 0.81 each on average; Al2's p orbital along the axis of Vzz holds 0.77 electrons, and the two across it 0.76 each on average. These counts move charge from anions to cations, so they compare only between sites with like neighbours, and to about 0.03 electron. In our tests an imbalance of under 0.2 electron followed the gradient poorly.", "The gradient at Pd1 and Pd2 is what is left of large parts that cancel. In our repeats of gradients over 0.3 × 10²¹ V/m² that passed our other checks, our DFT code's and VASP's sizes differed by over a quarter at 3 of 36 sites of Pd and 12 of 55 of Pt.", "At Mn, Pd1 and Pd2, a coarser mesh of k-points may change the gradient by up to a quarter, or by 0.04 × 10²¹ V/m² where it is small.", "At Al1 the asymmetry comes out as 0.00, with Vzz along c, and 27Al's coupling and highest NQR line as 0.117 and 0.035 MHz. Only Vzz is given as a value, and it shows only that the gradient is near zero, since in a metal so small a one may be mostly the k-mesh's noise.", "At Al2 the asymmetry comes out as 0.00, with Vzz along c, and 27Al's coupling and highest NQR line as 0.098 and 0.029 MHz. Only Vzz is given as a value, and it shows only that the gradient is near zero, since in a metal so small a one may be mostly the k-mesh's noise."]}, "run_times": {"this_property": ["Our DFT code, r²SCAN single point with electric field gradients, 2 runs (16 atoms, spin-polarised): 20 s (392 k-points) and 32 s (900 k-points) on 16 vCPUs (AMD EPYC).", "Our DFT code, r²SCAN single point (16 atoms, 392 k-points, spin-polarised): 27 s on 16 vCPUs (AMD EPYC).", "Together these used 21 vCPU-minutes."]}}